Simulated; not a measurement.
{"kind": "a ferroelectric domain wall's energy and its barrier to moving", "material": "AlP", "phase": "wurtzite (P6₃mc), whose non-polar parent has flat hexagonal layers. That phase is assumed, and needn't be the stable one, nor switch in practice", "condition": "a bulk crystal strained across its polar axis, by −3% in both directions, with c relaxed, as in a film", "wall": "180° wall on (31-40), an IDB* with a kink every 3½ cells, whose step moves those kinks", "method": "Plane-wave PAW DFT at 0 K, with no applied field and no zero-point energy, in our DFT code, whose builds are named with the runs below. The main method is r²SCAN+rVV10, on whose forces the structures were relaxed. The periodic cell has 140 sites and two walls, and is 31 Å long. Its first two vectors are the single domain's, and its third was free, under that domain's own stress, so that the energies are enthalpies. The two domains were joined at a plane and relaxed, from 3 starts. The learned potential PET-MAD then relaxed 15 shaken or shifted copies of one wall, and DFT tried 1 of the other forms that it found. The step is a climbing elastic band of 7 images, on which one wall moves by 0.90 Å to its next like place, everywhere at once. PET-MAD relaxed 4 starting paths, and DFT 2 of them, with steps that the potential proposed. All that was done again in r²SCAN and PBEsol, each from its own relaxed crystal. The values in LDA and HSE06 are single points on the main method's structures, stretched to each one's own lattice, which tend to agree better than separate relaxations would. Our DFT code's energies are on a 3×2×1 k-mesh through Γ, where the relaxations had it shifted, at a cutoff of 300 eV. Its search for lower electronic states was on for each of those points, which were closed shells, without spin. A real wall moves far more easily, by small nuclei and with the help of heat.", "numerical_checks": "In a few early wurtzites and PbTiO₃, VASP's wall energies and barriers on the same structures lay within 3% of these. In 19 walls a search three times as wide changed no energy by over 0.1%, and lowered no barrier by over 3.4 mJ/m² (7%). In short cells of 17 wurtzites and PbTiO₃ the RPA's wall energies lay 3 to 14% over r²SCAN's, and its barriers within 9%. In AgI, CuI and CuBr its energies were 25 to 290% higher, and its barriers up to 41%. In nine fluorites its energies lay within 3%, but for the Pbca wall's, which were about 10 mJ/m² (35 to 71%) lower, and its barriers were up to 54% higher. In longer cells GaN's values moved by under 1%, and the energy and barrier of PbTiO₃'s 90° wall by 1.5 and 11%.", "series": ["The 180° wall on (31-40), an IDB* with a kink every 3½ cells, whose step moves those kinks, in bulk AlP that is strained across its polar axis, changing the biaxial strain"], "lab_check": "No measured barrier or binding energy was found, nor any directly measured wall energy, so those are unchecked. The main method met five of six marks on walls' structure and gap, which were set beforehand. At GaN's (10-10) wall one domain's Ga layers lie 7.5 pm along c from the other's N layers, against a measured 8 ± 1 (7% less), and the wall expands by 4.7 pm, against 0 ± 4, which is the miss (1.7% of the planes' spacing; Labat et al., doi:10.1021/acsnano.5b03857). That plane is lower than (11-20), as is seen. The gap there is unchanged within 0.4%, where luminescence suggests a fall of 0.55% (arXiv:1607.04036). That met its mark only barely, so small changes of a gap shouldn't be trusted. In GaN with 31% Sc, the steps between facing columns are 2% larger for the metals, and 15% smaller for N, than those imaged in a film that its authors modelled at that share (arXiv:2312.08645).", "wall_energy_mJ_per_m2": {"r²SCAN+rVV10": 290.0, "r²SCAN": 274.6, "PBEsol": 268.3, "LDA": 283.3, "HSE06": 273.7}, "barrier_to_one_step_mJ_per_m2": {"r²SCAN+rVV10": 143.1, "r²SCAN": 143.7, "PBEsol": 133.0, "LDA": 137.5, "HSE06": 144.1}, "agreement": "The methods agree on the sign of the wall's energy, and span 7% of the largest value. The methods agree on the sign of the barrier, and span 8% of the largest value.", "frame": "The wall lies in the xy plane, with the domain A above it and B below, and a step moves it upwards, so that B grows. From the non-polar parent, A's cations are shifted against its anions towards +x, and B's towards −x, and at a 90° wall both towards +z as well. A row is a line of atoms along x.", "in_r²SCAN+rVV10": {"single_domain": {"lattice_Å": {"a": 3.743, "c": 6.441}, "tensile_stress_GPa": {"a": -6.7, "c": 0.0}, "change_of_polarisation_as_the_wall_passes_by_Berry_phases_µC_per_cm2": 198.1}, "expansion_across_the_wall_pm": 6, "offset_of_A's_cation_lattice_from_B's_along_x_and_y_pm": [110, -1], "rows_across_the_wall": {"columns": "element, height above the wall (Å), shift along x (Å) from the middle of its three anions in the basal plane and the two along c", "rows": ["Al -7.3 -0.855", "Al -7.0 -0.855", "Al -6.4 -0.855", "Al -6.1 -0.854", "Al -5.5 -0.858", "Al -5.2 -0.854", "Al -4.6 -0.860", "Al -4.3 -0.857", "Al -3.7 -0.859", "Al -3.4 -0.860", "Al -2.8 -0.863", "Al -2.5 -0.858", "Al -1.9 -0.747", "Al -1.6 -0.860", "Al -1.0 -0.752", "Al -0.7 -0.741", "Al -0.1 -0.748", "Al 0.1 0.748", "Al 0.7 0.741", "Al 1.0 0.752", "Al 1.6 0.860", "Al 1.9 0.747", "Al 2.5 0.858", "Al 2.8 0.864", "Al 3.4 0.861", "Al 3.7 0.859", "Al 4.3 0.857", "Al 4.6 0.860", "Al 5.2 0.853", "Al 5.5 0.859", "Al 6.1 0.854", "Al 6.4 0.855", "Al 7.0 0.855", "Al 7.3 0.855", "Al 7.9 0.855"]}, "bonds_and_charges": {"about": "An ion's neighbours are the counter-ions within 1.27 times the mean of its three shortest bonds.", "in_a_domain": {"Al": {"ions_by_number_of_neighbours": {"4": 2}, "shortest_mean_longest_bond_Å": [2.324, 2.334, 2.366], "least_and_most_Bader_charge": [2.24, 2.24]}, "P": {"least_and_most_Bader_charge": [-2.24, -2.23]}}, "within_2.9_Å_of_the_wall": {"Al": {"ions_by_number_of_neighbours": {"4": 14}, "shortest_mean_longest_bond_Å": [2.298, 2.324, 2.367], "least_and_most_Bader_charge": [2.24, 2.25]}, "P": {"least_and_most_Bader_charge": [-2.25, -2.24]}}, "the_same_at_the_top_of_the_step": {"Al": {"ions_by_number_of_neighbours": {"3": 1, "4": 12}, "shortest_mean_longest_bond_Å": [2.267, 2.321, 2.391], "least_and_most_Bader_charge": [2.17, 2.25]}, "P": {"least_and_most_Bader_charge": [-2.27, -2.14]}}}, "step": {"wall's_area_in_the_cell_Å2": 86.9, "images'_energies_meV": [0, 81, 515, 771, 375, 771, 506, 77, 0], "share_of_the_step's_dipole_by_formal_charges": [0.0, 0.03, 0.14, 0.27, 0.51, 0.73, 0.86, 0.97, 1.0], "furthest_move": "Al, by 1.12 Å", "order": "The cell's 2 moving rows go one after another."}}, "in_r²SCAN": {"lattice_Å": {"a": 3.75, "c": 6.448}, "tensile_stress_GPa": {"a": -6.7, "c": 0.0}, "change_of_polarisation_as_the_wall_passes_by_Berry_phases_µC_per_cm2": 197.1}, "in_PBEsol": {"lattice_Å": {"a": 3.745, "c": 6.444}, "tensile_stress_GPa": {"a": -6.1, "c": 0.0}, "change_of_polarisation_as_the_wall_passes_by_Berry_phases_µC_per_cm2": 197.8}, "band_edges": {"about": "On the k-mesh, with the potentials lined up in the middles of the domains.", "r²SCAN+rVV10": {"gap_of_a_single_domain_eV": 2.104, "gap_of_the_cell_with_walls_eV": 2.142, "shifts_of_its_valence_and_conduction_edges_eV": [-0.03, 0.01]}, "HSE06": {"gap_of_a_single_domain_eV": 2.539, "gap_of_the_cell_with_walls_eV": 2.589, "shifts_of_its_valence_and_conduction_edges_eV": [-0.03, 0.02]}}, "structure_in_r²SCAN+rVV10": {"about": "The atoms within 5.5 Å of the plane where the domains were joined, in Å.", "cell": [[6.441, 0.0, 0.0], [0.0, 13.497, 0.0], [0.0, 7.767, 31.597]], "atoms": ["Al -0.633 10.275 -5.266", "P 3.441 10.269 -5.275", "Al 2.585 -1.151 -4.680", "P 0.221 -1.145 -4.666", "Al -0.633 6.651 -4.376", "P 3.442 6.640 -4.382", "Al 2.586 8.713 -3.774", "P 0.220 8.722 -3.760", "Al -0.634 3.031 -3.486", "P 3.455 3.014 -3.498", "Al 2.586 5.073 -2.893", "P 0.235 5.091 -2.885", "Al -0.634 -0.619 -2.566", "P 3.461 -0.632 -2.588", "Al 2.575 1.434 -2.060", "P 0.208 1.456 -2.026", "Al -0.633 9.243 -1.657", "P 3.462 9.229 -1.680", "Al 2.574 11.292 -1.144", "P 0.210 11.313 -1.101", "Al -0.639 5.646 -0.815", "P 3.441 5.622 -0.819", "Al 2.579 7.666 -0.222", "P 0.220 7.684 -0.190", "Al 0.479 1.974 0.222", "P 2.837 1.956 0.191", "Al 3.696 3.994 0.814", "P -0.384 4.019 0.818", "Al 0.483 11.844 1.148", "P 2.847 11.823 1.104", "Al 3.691 0.397 1.659", "P -0.404 0.411 1.681", "Al 0.483 8.207 2.060", "P 2.849 8.185 2.026", "Al 3.692 10.259 2.570", "P -0.403 10.272 2.591", "Al 0.471 4.567 2.892", "P 2.823 4.549 2.884", "Al 3.692 6.609 3.485", "P -0.397 6.626 3.497", "Al 0.472 0.926 3.776", "P 2.837 0.917 3.763", "Al 3.691 2.989 4.375", "P -0.385 3.000 4.381", "Al 0.472 10.790 4.684", "P 2.837 10.784 4.670", "Al 3.691 12.861 5.269", "P -0.384 12.867 5.278"]}, "run_times": ["r²SCAN+rVV10 relaxation of the unit cell in our DFT code, with starts or steps proposed by the learned potential PET-MAD, and its Berry phases, 2 runs (4 atoms): 18 to 37 s each on 8 vCPUs (AMD EPYC, Intel Xeon).", "r²SCAN+rVV10 relaxations and elastic bands of a clean wall in our DFT code, with starts or steps proposed by the learned potential PET-MAD (140 atoms): 3,925 s on 16 vCPUs (Intel Xeon).", "r²SCAN+rVV10 single points in our DFT code, with a search for lower electronic states (140 atoms): 117 s on 16 vCPUs (Intel Xeon).", "LDA relaxation of the unit cell in our DFT code, with starts or steps proposed by the learned potential PET-MAD, and its Berry phases, 2 runs (4 atoms): 44 to 48 s each on 8 vCPUs (Intel Xeon).", "LDA single points in our DFT code, with a search for lower electronic states (140 atoms): 26 s on 16 vCPUs (AMD EPYC).", "HSE06 relaxation of the unit cell in our DFT code, with starts or steps proposed by the learned potential PET-MAD, 2 runs (4 atoms): 43 to 69 s each on 8 vCPUs (Intel Xeon).", "HSE06 single points in our DFT code, with a search for lower electronic states (140 atoms): 3,702 s on 16 vCPUs (Intel Xeon).", "r²SCAN relaxation of the unit cell in our DFT code, with starts or steps proposed by the learned potential PET-MAD, and its Berry phases, 2 runs (4 atoms): 14 to 16 s each on 8 vCPUs (AMD EPYC).", "r²SCAN relaxations and elastic bands of a clean wall in our DFT code, with starts or steps proposed by the learned potential PET-MAD (140 atoms): 1,046 s on 16 vCPUs (AMD EPYC).", "r²SCAN single points in our DFT code, with a search for lower electronic states (140 atoms): 62 s on 16 vCPUs (Intel Xeon).", "PBEsol relaxation of the unit cell in our DFT code, with starts or steps proposed by the learned potential PET-MAD, and its Berry phases, 2 runs (4 atoms): 18 to 37 s each on 8 vCPUs (AMD EPYC, Intel Xeon).", "PBEsol relaxations and elastic bands of a clean wall in our DFT code, with starts or steps proposed by the learned potential PET-MAD (140 atoms): 886 s on 16 vCPUs (AMD EPYC).", "PBEsol single points in our DFT code, with a search for lower electronic states (140 atoms): 61 s on 16 vCPUs (Intel Xeon)."]}